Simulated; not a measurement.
{"film": "amorphous In–Ga–Zn oxide (In:Ga:Zn = 3:1:1)", "defect": "an added O₂ molecule", "series": "O₂ molecules in amorphous In–Ga–Zn oxide (In:Ga:Zn = 3:1:1), from site to site", "method": "Plane-wave PAW DFT in our DFT code, at the one k-point (¼, ¼, ¼) and at the film's own fixed lattice. r²SCAN found the structures, with the middle of a smooth cutoff at 330 eV in the searches and then at 540 eV. HSE06, DD-PBE0 and HISS are single points at those structures, at 510 eV. DD-PBE0 has 1/ε∞ = 0.26 of exact exchange, by the film's calculated ε∞, and HISS is a double range-separated hybrid. An even number of electrons was relaxed without spin, and then tested for a lower magnetic state in r²SCAN, but not in the hybrids. \"HSE06, relaxed\" is no single point, but has each structure converged again in HSE06. At each charge DFT relaxed starting structures about the site. Where a first round of those gave a form of the wanted sort, with an even number of electrons, a learned potential proposed more. The lowest form of that sort was taken, which needn't be the lowest in the cell. Where hops were searched, it then settled, step by step, into any lower minimum that it reaches with its charge kept, either over less than 0.2 eV or, if that minimum is no hop away, by a way no higher than its lowest hop. The film wasn't annealed about it. The two added O stay bonded: as a molecule at 0, a superoxide at −1 and a peroxide at −2. Unlike other even forms, the molecule was relaxed with spin, as a triplet, and has to keep at least 1.4 of its spin of 2 on its own atoms. Two separate added O may lie lower, and so may the charge −4, as two oxide ions. The first starts lay within about 3.5 Å of the chosen O, and were followed wherever they relaxed to. No dispersion correction was added, which would lower a molecule's energy in the film. Its turning and rattling are treated as harmonic vibrations, which is crude in a wide void. A hop moves the defect by over 1.5 Å, or changes which anions are bonded to each other. It keeps its charge all the way, and in r²SCAN has a barrier back of at least 0.15 eV. Ways on which the charge leaves for a band weren't aimed at, and don't count. A hop may only cross the void that it's in, and leaving that can take several times as much, so the lowest doesn't show how mobile it is. It starts beside its cell's widest void, so the barriers to leaving that are probably higher than those between narrower places. Only the triplet's moves to other voids were aimed at, and at most sites only to those in which the molecule has at least 1.6 of its spin. That shuts out narrow voids, and any where it shares its spin with the film's O. A way counts if it keeps 1.4 at every minimum, though it may have less at a saddle. Splitting, or bonding to the film's O as a singlet, may be easier. A hop's barrier is r²SCAN's highest saddle over the start, with no zero-point energy or correction for images. Where it has several, those within 0.1 eV of that one were tested too, and some lower ones, as where its prefactor is large. Its rate adds the waiting time over any of them that lengthens the wait by a quarter or more in some method. An untested one may still be the slowest. A rate is along that one way, and counts no time in any minimum but the start. A hop's end may fall further. A single hop may be undone, so these aren't the activation energies of diffusion. Climbing-image nudged elastic bands (NEBs) ran towards the likeliest neighbouring minima. A saddle was sought at each hump, and any that converged was relaxed down both sides, until saddles, or NEBs with no hump, joined the two ends, or a few rounds had run. The lowest hops found are given, with each sort of end in turn. Rates are from harmonic transition-state theory with quantum modes and no thermal expansion, times Skodje and Truhlar's tunnelling factor for a parabolic barrier. A prefactor is one saddle's rate divided by exp(−barrier/kT), so it includes the zero-point energy, which the barrier leaves out. Every method's rate has r²SCAN's prefactor, in which any other mode within 15 cm⁻¹ of zero counts as 15. The modes are the whole cell's, at the lower cutoff. Structures and charges are r²SCAN's. A way that was still unjoined after a few rounds of NEBs was dropped, unless those put it under every joined hop, in which case more were run. In, Ga and Zn count as bonded to O, F or N within 2.65, 2.35 and 2.5 Å, and to Cl within 0.35 more. Two anions are bonded within 2.1 Å, or 2.3 with Cl. A metal's count of O leaves out an added O₂. Its bond to O is broken or made if it passes that length by 0.15 Å on both sides.", "film's_making": "The film is modelled by 8 cubic, periodic and stoichiometric cells of 168 atoms, with no surface and no hydrogen of their own. A learned potential cooled each from a melt, at 10 K/ps from 1,900 to 700 K, at no pressure. r²SCAN relaxed the cells to zero pressure, though a cube keeps a shear stress of about 1 GPa, and aged them: it put a vacancy (neutral, and +2) or a proton at each O, or a hydride beside each metal atom, relaxed, undid that and relaxed again, and kept any form that was over 0.04 eV lower with no O–O or metal–metal bond. A wider search can still find lower ones. A sputtered or ALD film isn't made so, and its structure may differ.", "known_errors": "At 14 sites of seven such defects in two compositions, r²SCAN's search was repeated with about twice the starts and paths. Two, of F and Cl in an O's place, found lower starts and hadn't ended. Of the others' 14 lowest barriers, eight stayed within 0.05 eV, and six fell, by 3 to 23%, so a lower hop is often missed. Converged again in cells four times as large, in r²SCAN at the lower cutoff, 13 barriers moved by 0.06 eV (root mean square; 4% of their mean), and one of them by about 20%. Another, which moves 26 atoms, didn't converge there. At the same structures, 94 r²SCAN barriers, none of them O₂'s, differed in VASP by 0.05 eV (root mean square; 4% of their mean), and the oxide ion's by 9%. Against the RPA at the same structures, 131 barriers of F, Cl, N₂ and the oxide ion differed by 8% in r²SCAN, 4% in HSE06, 5% in DD-PBE0 and 14% in HISS (root mean squares, over their mean of 1.3 eV). These defects' prefactors weren't tested, and nor was the harmonic approximation.", "lab_check": "We know of no measured barrier or rate that is surely this defect's, so these values are unchecked.", "cell": {"atoms": "In42 Ga14 Zn14 O98", "side_Å": 13.07, "film's_density_g/cm³": 6.27}, "site": "cell 5, site 159, an O that was chosen beside its cell's widest void, though its defect then led to a lower form of the cell", "charges": [{"charge": "0", "start": {"it_is": "a triplet O₂ molecule", "bonds": ["O–O at 1.214 Å"], "its_anions": [{"atom": "O", "its_metals_(and_how_many_O_each_has)": "none", "Bader_charge_e": -0.08, "spin": 0.89}, {"atom": "O", "its_metals_(and_how_many_O_each_has)": "none", "Bader_charge_e": -0.09, "spin": 0.88}]}, "search": "12 relaxations at neighbouring places, 7 NEBs and 5 saddles, some of which may be the same", "hops": [{"hop": "O₂ moves to another place", "its_move_Å": 4.41, "saddles_on_the_way": 2, "film's_change": {"furthest_move": "O by 4.91 Å", "move_over_0.5_Å": "2 O"}, "saddle": {"its_unstable_mode_moves_most": "O", "bonds": ["O–O at 1.235 Å"], "its_anions": [{"atom": "O", "its_metals_(and_how_many_O_each_has)": "In at 2.35 Å (5 O), In at 2.63 Å (4 O)", "Bader_charge_e": -0.22, "spin": 0.69}, {"atom": "O", "its_metals_(and_how_many_O_each_has)": "none", "Bader_charge_e": -0.02, "spin": 0.97}], "atoms_within_3.5_Å_of_the_moving_O_xyz": "O 0.00 0.00 0.00; O -0.38 0.88 -0.78; O -2.03 -0.96 0.17; O 1.84 1.37 0.46; Zn -1.43 -0.80 2.04; In 2.13 1.08 -1.54; O 1.69 -0.88 -2.13; O 0.41 -0.93 2.72; In 2.29 -0.11 1.84; In -2.57 0.32 -1.43; O 2.22 -2.20 0.93; Ga 0.21 -1.69 -2.88", "imaginary_wavenumber_cm⁻¹": 70}, "end": {"it_is": "a triplet O₂ molecule", "bonds": ["O–O at 1.239 Å"], "its_anions": [{"atom": "O", "its_metals_(and_how_many_O_each_has)": "In at 2.64 Å (5 O)", "Bader_charge_e": -0.06, "spin": 0.91}, {"atom": "O", "its_metals_(and_how_many_O_each_has)": "Zn at 2.46 Å (3 O), In at 2.61 Å (5 O)", "Bader_charge_e": -0.24, "spin": 0.7}]}, "end_over_the_start_eV": {"r²SCAN": 0.38, "HSE06": 0.52, "DD-PBE0": 0.53, "HISS": 0.61, "HSE06, relaxed": 0.47}, "barrier_eV": {"r²SCAN": 0.8, "HSE06": 0.8, "DD-PBE0": 0.8, "HISS": 0.77, "HSE06, relaxed": 0.8}, "barrier's_range_across_methods": {"eV": 0.03, "percent_of_their_mean": 4}, "zero-point_change_eV": 0.02, "other_saddles_that_slow_it": [{"over_r²SCAN's_highest_eV": {"r²SCAN": -0.01, "HSE06": -0.02, "DD-PBE0": -0.02, "HISS": -0.03}, "imaginary_wavenumber_cm⁻¹": 52, "zero-point_change_eV": 0.03, "prefactor_THz": {"100 °C": 0.24, "250 °C": 0.28, "400 °C": 0.29}}], "rates": {"100 °C": {"prefactor_THz": 0.48, "log10_of_the_rate_per_second": {"r²SCAN": 0.4, "HSE06": 0.5, "DD-PBE0": 0.5, "HISS": 1.0, "HSE06, relaxed": 0.5}, "range_in_decades": 0.5}, "250 °C": {"prefactor_THz": 0.52, "log10_of_the_rate_per_second": {"r²SCAN": 3.6, "HSE06": 3.6, "DD-PBE0": 3.6, "HISS": 4.0, "HSE06, relaxed": 3.6}, "range_in_decades": 0.4}, "400 °C": {"prefactor_THz": 0.54, "log10_of_the_rate_per_second": {"r²SCAN": 5.3, "HSE06": 5.3, "DD-PBE0": 5.3, "HISS": 5.6, "HSE06, relaxed": 5.3}, "range_in_decades": 0.3}}, "notes": ["Its rates count the other saddle given too, while the barrier and the prefactor beside them are those of r²SCAN's highest alone. A height over it is from single points at both saddles, as the search left them, with spin. Relaxed HSE06 takes HSE06's."]}], "notes": ["r²SCAN's search also met a minimum 0.21 eV under the start, with the defect 5.7 Å away and 2 of the atoms moved by over 0.5 Å.", "In r²SCAN, HSE06, DD-PBE0, HISS and relaxed HSE06, another charge's lowest form lies under the top of every hop that was found, so it may sooner change its charge in a film that has free electrons. Doing so in place may take more."]}], "note_on_the_runs": "A run of rough relaxations has up to four, with the time of all and the steps of the longest.", "run_times": ["rough r²SCAN relaxations of a search, in our DFT code, 3 runs (170 atoms): 1,093 to 1,158 s each on 8 vCPUs (AMD EPYC, Intel Xeon).", "rough r²SCAN bands, with their saddles and descents, in our DFT code, 7 runs (170 atoms): 297 to 19,488 s each on 8 vCPUs (AMD EPYC, Intel Xeon).", "r²SCAN saddle search and single point, in our DFT code (170 atoms): 773 s on 16 vCPUs (Intel Xeon).", "single points in HSE06, DD-PBE0, HISS, with the search for lower states, in our DFT code, 2 runs (170 atoms): 208 to 264 s each on one H100.", "HSE06 saddle search and single point, in our DFT code (170 atoms): 125 s on one H100.", "r²SCAN relaxation and single point, in our DFT code (170 atoms): 845 s on 16 vCPUs (Intel Xeon).", "HSE06 relaxation and single point, in our DFT code (170 atoms): 122 s on one H100.", "the whole cell's rough r²SCAN force constants, by finite differences, in our DFT code, 3 runs (170 atoms): 330 to 370 s each on one H100.", "single points in r²SCAN, HSE06, DD-PBE0, HISS, with the search for lower states, in our DFT code, 4 runs (170 atoms): 227 to 249 s each on one H100."]}